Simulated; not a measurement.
{"formula": "CuV2Se4", "space_group": "Fd-3m", "property": "relaxed structure and formation energy", "method": {"name": "r²SCAN", "program": "dft", "known_error": "On magnetic metals in our tests, it missed measured formation enthalpies by 0.08 eV per atom and volumes by 2% on average. Its competing phases and elements may have used any of our builds. Put on one zero, their energies agreed within 0.13 meV per atom in nine of ten, but about one magnetic run in fifty ended in another state."}, "notes": ["A learned potential took the relaxation's first steps, and DFT finished it. No distortion of lower symmetry was looked for, except any that an order of spins or orbitals brings, so the crystal may be unstable against one.", "The hull is built from a list of measured and predicted phases of these elements, in the same method. Most of those were relaxed by a learned potential and then loosely by DFT, which in a few left the potential's cell as it was.", "In our tests the cohesive energies of 22 transition metals missed by 0.4 eV per atom on average, and a compound carries its elements' errors in proportion.", "The states at the Fermi level are averaged over about 0.1 eV.", "The formation energy is relative to fcc Cu, bcc V and trigonal Se.", "Our list of phases has no other structure of this formula, so none was compared.", "Without a U, r²SCAN can turn an insulating sulfide or selenide with moments into a metal, as r²SCAN did GaV₄S₈ in our tests, though most such metals had no gap in HSE06 either.", "r²SCAN can give a metal moments that are too large, or that the real one lacks, and can choose the wrong order."], "caution": "Some of these results are doubtful; see the notes after them.", "structure": {"origin_choice": 2, "cell": {"a": 10.407}, "sites": [["Cu", "8a", 0.125, 0.125, 0.125], ["V", "16d", 0.5, 0.5, 0.5], ["Se", "32e", 0.2558, 0.2558, 0.2558]], "relaxed_in": "r²SCAN", "before_relaxation": {"source": "a calculated one from the Alexandria database", "space_group": "Fd-3m", "origin_choice": 2, "cell": {"a": 10.441}, "sites": [["Cu", "8a", 0.125, 0.125, 0.125], ["V", "16d", 0.5, 0.5, 0.5], ["Se", "32e", 0.2562, 0.2562, 0.2562]]}}, "values": {"formation_energy_eV_per_atom": -0.774, "energy_above_hull_meV_per_atom": 52, "cohesive_energy_eV_per_atom": 4.11, "band_gap_eV": 0.0, "states_at_fermi_level_per_eV_per_atom": 0.61, "unenhanced_sommerfeld_coefficient_mJ_per_K2_per_mol_of_atoms": 1.43, "density_g_per_cm3": 5.67, "volume_Å3_per_atom": 20.13, "magnetic_order": "ferromagnetic", "kind_of_order_is_decided_in_this_method": true, "net_moment_μB_per_formula_unit": 3.13, "dimensions_of_bonding": 3, "is_polar": false, "nearest_neighbours_Å": {"Cu–Se": 2.36, "V–Se": 2.54}, "neighbours": {"Cu": "4 Se at 2.36 Å [CuSe₄ tetrahedron]", "V": "6 Se at 2.54 Å [VSe₆ octahedron]", "Se": "1 Cu at 2.36 Å and 3 V at 2.54 Å"}, "shortest_distances_of_other_pairs_Å": {"V–V": 3.68}, "lowest_mixture_of_other_formulas": [{"formula": "V5Se8", "space_group": "C2/m", "share_of_atoms": 0.619, "formation_energy_eV_per_atom": -0.98, "structure_is_from": "the Materials Project"}, {"formula": "Cu3VSe4", "space_group": "P-43m", "share_of_atoms": 0.381, "formation_energy_eV_per_atom": -0.576, "structure_is_from": "the Materials Project"}], "energy_above_that_mixture_meV_per_atom": 52}, "notes_on_the_results": {"notes": ["Through its 4 Se, Cu shares corners with 12 V. Through its 6 Se, V shares edges with 6 V, and corners with 6 Cu.", "The relaxed crystal is itself among the listed phases, one built by analogy with a form of CuCr₂Se₄.", "A distortion to a lower symmetry strains the crystal by up to 2.1% and shifts atoms by up to 0.05 Å, which is averaged out in the structure that is given."]}, "run_times": {"relaxation_and_ground_state": ["The learned potential PET-OMat, first guess at the structure, which DFT may not use (14 atoms): 10 s on 4 vCPUs (AMD EPYC).", "r²SCAN single point, 16 runs (14 atoms): from 5 s (5×5×5 k-mesh, light settings) to 39 s (4×4×4 k-mesh, spin-polarised, light settings) on 4 vCPUs, summing to 5.1 min.", "r²SCAN single point, 12 runs (spin-polarised): from 16 s (14 atoms, 5×5×5 k-mesh, light settings) to 85 s (28 atoms, 150 k-points) on 16 vCPUs (Intel Xeon), summing to 8.5 min.", "r²SCAN relaxation, 6 runs (spin-polarised): from 12 s (14 atoms, 5×5×5 k-mesh, 5 steps) to 2.8 min (28 atoms, 64 k-points, 9 steps) on 16 vCPUs (Intel Xeon), summing to 5.0 min.", "r²SCAN single point with band energies (14 atoms, 7×7×7 k-mesh, bands at 94 k-points, spin-polarised): 28 s on 16 vCPUs (Intel Xeon).", "Together these used 4.1 vCPU-hours."]}}